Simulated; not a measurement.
{"formula": "Y2NiPt4Si3", "space_group": "P-4m2", "property": "plasma frequency and Fermi velocity", "method": {"name": "r²SCAN", "program": "The DFT code and BoltzTraP2 26.3.1", "known_error": "In our tests on 28 metals, its plasma frequencies missed the measured ones by 13% in the median and were mostly too high, most of all in the magnets Fe and FeSn, at 1.7 and 2.6 times the measured."}, "notes": ["BoltzTraP2 interpolated the bands from 312 irreducible k-points. The sums over the Fermi surface are at 300 K, without spin–orbit coupling. The plasma frequency is Drude's, unscreened. All electrons are taken to have one mean free path λ, which isn't calculated. Correlations that make electrons heavier are left out."], "structure": {"cell": {"a": 4.137, "c": 9.94}, "sites": [["Y", "2g", 0, 0.5, 0.2389], ["Ni", "1a", 0, 0, 0], ["Pt", "1c", 0.5, 0.5, 0.5], ["Pt", "1d", 0, 0, 0.5], ["Pt", "2g", 0, 0.5, 0.8671], ["Si", "1b", 0.5, 0.5, 0], ["Si", "2g", 0, 0.5, 0.634]], "relaxed_in": "r²SCAN", "starting_structure": "a calculated one from the Alexandria database"}, "values": {"plasma_frequency_eV": 3.95, "rms_fermi_velocity_1e5_m_per_s": 4.12, "resistivity_times_mean_free_path_1e-16_ohm_m2": 13.8, "lowest_plasma_frequency_eV": 2.14, "highest_plasma_frequency_eV": 4.59, "resistivity_times_mean_free_path_along_best_axis_1e-16_ohm_m2": 10.4, "resistivity_times_mean_free_path_along_worst_axis_1e-16_ohm_m2": 38.5}, "ground_state": {"method": "r²SCAN", "program": "dft", "energy_above_hull_meV_per_atom": 59, "magnetic_order": "none"}, "notes_on_the_results": {"notes": ["The plasma frequency is 4.59 eV in the ab plane and 2.14 along c, with a root mean square of 3.95. On their own k-mesh, these sums have 0.60 states per eV and atom at the Fermi level.", "The resistivity times λ is 10.4 × 10⁻¹⁶ Ω m² in the ab plane and 38.5 along c, with a harmonic mean of 13.8."]}, "run_times": {"this_property": ["r²SCAN single point with band energies (10 atoms, 256 k-points, bands at 56 k-points): 24 s on 4 vCPUs (AMD EPYC).", "r²SCAN single point with band energies, 4 runs (10 atoms, 256 k-points): from 10 s (bands at 126 k-points) to 25 s (bands at 320 k-points) on 16 vCPUs, summing to 70 s.", "BoltzTraP2, band interpolation and Boltzmann transport, 3 runs (10 atoms, 8 bands): from 3 s (126 irreducible k-points) to 5 s (56 irreducible k-points) on 4 vCPUs (AMD EPYC), summing to 12 s.", "Together these used 21 vCPU-minutes."]}}